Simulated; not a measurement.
{"formula": "FeNi", "space_group": "P4/nmm", "property": "band gap", "method": {"name": "HSE06, without phonons or spin–orbit coupling", "program": "dft", "known_error": "In our tests HSE06 closed several narrow gaps, of up to 0.3 eV, and an optical one of 0.75 eV. A zero can also be false where the real crystal has a lower symmetry."}, "notes": ["The remaining notes are on the crystal's structure and ground state.", "r²SCAN puts the magnetic metals Cr, Fe and Co too low in energy beside many of their compounds, so one that has been made can seem unstable, most of all where that element is among its competing phases.", "r²SCAN can give a metal moments that are too large, or that the real one lacks, and can choose the wrong order."], "caution": "The crystal's structure or ground state is in some doubt; see the notes after the results.", "structure": {"origin_choice": 2, "cell": {"a": 2.48, "c": 7.272}, "sites": [["Fe", "2c", 0.25, 0.25, 0.1341], ["Ni", "2c", 0.25, 0.25, 0.6189]], "relaxed_in": "r²SCAN", "starting_structure": "a calculated one from the Alexandria database"}, "values": {"band_gap_eV": 0.0}, "ground_state": {"method": "r²SCAN", "program": "dft", "energy_above_hull_meV_per_atom": 71, "band_gap_eV": 0.0, "magnetic_order": "ferromagnetic"}, "notes_on_the_results": {"notes": ["Neither spin has a gap at the Fermi level in HSE06.", "HSE06's result is from a start with a U on the d or f orbitals (but none in the result), which ends 20 meV per atom below the usual start, with no atom moved.", "The remaining notes are on the crystal's structure and ground state.", "The crystal lies 71 meV per atom above another structure of this formula, a measured one (COD 9010017) in space group P4/mmm."]}, "run_times": {"this_property": ["HSE06 single point with band energies, 2 runs (4 atoms, 432 k-points, bands at 9 k-points, spin-polarised): 21 to 33 s each on 16 vCPUs (Intel Xeon).", "HSE06 single point (4 atoms, 432 k-points, spin-polarised): 27 s on 16 vCPUs (Intel Xeon).", "Together these used 22 vCPU-minutes."]}}